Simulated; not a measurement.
{"formula": "Cs2Po", "space_group": "Fm-3m", "property": "lattice thermal conductivity", "of": {"temperature_K": 300}, "method": {"name": "the phonons' Boltzmann equation with three-phonon, four-phonon and isotope scattering, and wave-like tunnelling between branches, on forces from r²SCAN+rVV10", "program": "The DFT code, phono3py 4.13 and FourPhonon 1.3, with our own scripts for the force constants", "known_error": "In our tests near 300 K, some in PBEsol, crystals that were too anharmonic for this method or had imaginary modes came out at 0.3 to 4 times the measured value."}, "notes": ["Po is taken as one isotope, and the defects that radioactive decay leaves in a real crystal, which lower its conductivity, are left out.", "Wavevectors q are in the reciprocal axes of the conventional cell.", "The vibrations are calculated without spin–orbit coupling, which can shift them with such heavy atoms.", "The remaining notes are on the crystal's structure and ground state.", "Nearly all the compounds of Po from which the hull is built are copies of like elements' compounds, so a missing competing phase is likelier than usual.", "Without spin–orbit coupling, the gap in r²SCAN+rVV10 of a compound of Pb, Bi or Po can be far wider than the real one, as it is in PbTe and Bi₂Te₃.", "With spin–orbit coupling a gap in r²SCAN+rVV10 is usually too narrow, so it needn't be nearer the real one than the gap without."], "caution": "Some of these results are doubtful; see the notes after them.", "structure": {"cell": {"a": 9.04}, "sites": [["Cs", "8c", 0.25, 0.25, 0.25], ["Po", "4a", 0, 0, 0]], "relaxed_in": "r²SCAN+rVV10", "starting_structure": "a guess, made by putting other elements into another crystal's structure, with its cell estimated from like compounds, by learned potentials and a fit to DFT's volumes"}, "values": {"conductivity_W_per_m_K": null}, "ground_state": {"method": "r²SCAN+rVV10", "program": "dft", "energy_above_hull_meV_per_atom": 25, "magnetic_order": "none"}, "notes_on_the_results": {"notes": ["The conductivity isn't settled, since in displacements as large as thermal motion's at 300 K the cubic forces are 33.1% of the harmonic ones, and we trust force constants of the lattice at rest only up to 30%. Its phonons' widths are on average 2.9% of their frequencies. The fitted force constants give no imaginary phonon.", "The solution itself came to 1.14 W/(m K), as a mean over directions. That and the figures below may be far off, and count as no values. In our tests, crystals that were too anharmonic mostly came out at 0.4 to 0.9 times their measured conductivities, but CuI at 4 times. The force constants were fitted to the forces in 70 randomly displaced supercells, with Born charges found by perturbation theory with r²SCAN.", "The heat capacity is 0.67 MJ/(m³ K). In displacements as large as classical thermal motion's, the cubic forces are 33% of the harmonic ones. The strongest bonds set that figure, which says little of a loosely held atom. Over all the modes, most of which carry little heat, the phonons' widths are on average 2.9% of their frequencies. Four-phonon collisions make 17% of the scattering of those that carry the heat.", "Half of the heat is carried by phonons below 20 cm⁻¹, and nine tenths below 46, in a spectrum that reaches 81. Half is carried by free paths of over 15 nm, in modes that hold 4.7% of the heat capacity. Half is carried by phonons that are faster than 0.95 km/s, and half by those that live longer than 12 ps. These medians follow whichever modes still carry the heat, so more scattering can raise them.", "By frequency, in steps of 10 cm⁻¹ from zero, the shares of the heat are 26, 23, 21, 14, 10 and 4%, with 3% above 60. By branch, counted from the lowest at each wavevector, the first 6 carry 24, 33, 31, 3, 3 and 4%, and the other 3 together 3%.", "These are the 8 modes with the largest shares of the heat on this mesh of 4,913 wavevectors, each with its number of equivalent wavevectors, its frequency, speed and lifetime, and their joint share: branch 3 at q = (2/17, 0, 0), ×6, 8 cm⁻¹, 1.9 km/s, 240 ps, 3.6%; branch 3 at q = (1/17, 1/17, 1/17), ×8, 7 cm⁻¹, 1.8 km/s, 160 ps, 3.3%; branch 2 at q = (2/17, 2/17, 0), ×12, 6 cm⁻¹, 0.91 km/s, 480 ps, 2.7%; branch 2 at q = (1/17, 1/17, 1/17), ×8, 3 cm⁻¹, 0.88 km/s, 500 ps, 2.3%; branch 1 at q = (1/17, 1/17, 1/17), ×8, 3 cm⁻¹, 0.88 km/s, 500 ps, 2.3%; branch 3 at q = (3/17, 1/17, 1/17), ×24, 13 cm⁻¹, 1.9 km/s, 44 ps, 1.9%; branch 2 at q = (3/17, 3/17, 1/17), ×24, 9 cm⁻¹, 0.86 km/s, 190 ps, 1.6%; branch 2 at q = (3/17, 1/17, 1/17), ×24, 6 cm⁻¹, 0.93 km/s, 130 ps, 1.5%. The modes nearest Γ also stand for the longer waves that the mesh misses, so their shares, and those of the lowest frequencies, depend on the mesh. The four-phonon rates are sampled at random, so the lifetime and share of a mode that is scattered mostly that way can be far off.", "It would be 25% higher without four-phonon scattering, the same with one isotope of each element, and 6% lower by relaxation times, which treat every collision as resisting the flow. Tunnelling between modes gives 3% of it, or 0.04 W/(m K), which is left out of the shares of the heat above. Our own correction for the longest sound waves, which phono3py's mesh samples poorly, gives 6% of the conductivity. In grains of 100 nm, whose walls scatter every phonon, it is 0.83 W/(m K), or 73% as much. That includes 0.03 W/(m K) of tunnelling, which was calculated again with the walls' scattering added to the modes' widths. Of the heat in those grains, tunnelling aside, half is carried below 26 cm⁻¹ and nine tenths below 50, and the lowest three branches carry 83%. Tunnelling isn't calculated again for the mean values without four-phonon scattering and with one isotope of each element, but is held at 0.04 W/(m K).", "By the fitted force constants, the lowest optical mode at Γ is 53 cm⁻¹, with 100% of its kinetic energy on Cs; and the lowest mode of the waves that double the cell, at L, is 19 cm⁻¹, moving the atoms mostly across the wavevector, with 52% of its kinetic energy on Po and 48% on Cs. Under 40 cm⁻¹ the fit can be off by tens of cm⁻¹, and can hide a weak instability. A mode can be low because its atoms are heavy, so these shares needn't show which atom is held most loosely.", "A separate calculation of its harmonic spectrum, by frozen waves, found no imaginary mode at its own wavevectors.", "The remaining notes are on the crystal's structure and ground state.", "The crystal lies 25 meV per atom above another structure of this formula, one built by analogy with a form of Rb₂Te, in space group P6_3/mmc."]}, "run_times": {"this_property": ["Drawing of randomly displaced supercells: 1 s on 4 vCPUs (Intel Xeon).", "r²SCAN+rVV10 single point, 54 runs: from 19 s (21 atoms, 2×2×2 k-mesh) to 2.1 min (30 atoms, 12 k-points) on 16 vCPUs, summing to 53 min.", "r²SCAN+rVV10 single point, 20 runs: from 1.9 min (18 atoms, 2×2×2 k-mesh) to 4.8 min (27 atoms, 3 k-points) on 4 vCPUs (Intel Xeon), summing to 60 min.", "r²SCAN DFPT permittivity and Born charges with their ground state (3 atoms, 5×5×5 k-mesh, 6×6×6 k-mesh for the field's response in a reduced basis, 10×10×10 k-mesh for the sum of the electric susceptibility): 2.1 min on 4 vCPUs (Intel Xeon).", "phono3py and FourPhonon, phonon Boltzmann transport with three-phonon scattering and randomly sampled four-phonon processes, after a fit of force constants to given forces (3 atoms, 4,913 three-phonon q-points): 72 s on 16 vCPUs (AMD EPYC).", "Together these used 19 vCPU-hours."]}}